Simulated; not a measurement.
{"material": "amorphous Ga₀.₉Ta₀.₁O₁.₆ on GaN", "family": "amorphous insulators on GaN and silicon carbide", "design": {"channel": "GaN", "host": "Ga", "guest": "Ta", "share": 0.1, "nitrogen": 0}, "what": "one cell of amorphous Ga₀.₉Ta₀.₁O₁.₆", "formula": "Ga41Ta5O74", "method": "Quenched from the melt with the learned potential PET-MAD, which also gave the vibrations, and relaxed with its cell in r²SCAN (our DFT code). The gap with vibrations is from one snapshot, so its difference from the gap at rest is noisy. A gap is at Γ. It passes over one filled level for every 20 anions, and up to as many empty ones that are spread over fewer than ten atoms. The optical permittivity is from r²SCAN in VASP.", "check_against_measurements": {"summary": "Barriers for holes were compared with 18 photoemission values from three groups, mostly of simple oxides on GaN. A change of insulator within one group's values was 0.63 eV off, against 1.03 eV for predicting no change, but among the metal oxides alone it was hardly better than predicting no change. Barriers for electrons failed the same check (1.6 eV off, no better than no change), and oxynitrides, the interface's own dipole and the other properties are unchecked.", "properties": {"barrier for holes": {"bar": "missed, with an error in a change of 0.63 eV, where 0.5 was allowed and predicting no change gives 1.03", "least_change_taken_as_resolved": "0.65 eV"}}, "failed": {"barrier for electrons": "an error in a change of 1.63 eV, against a bar of 0.50 and 1.60 for predicting no change"}}, "known_limit": "Against 12 measured cases on GaN and SiC, ten of this method's conduction edges were within about 0.8 eV, as often high as low. MgO's was about 3 eV too low, and that of an oxide of Al and Ti 1.5 eV too high. So a change in the barrier for electrons between insulators was no better than predicting none.", "caveats": ["By our own rule, a cell is partly crystallised if its cations' strongest Bragg peak is over half a perfect crystal's. Glassy ones have 0.15 to 0.4 of it, and some lie between.", "The hybrid's gaps of these glasses can miss those of real films by about 2 eV either way. Silica's is 9.9 eV against a measured 8.9 (Afanas'ev and Stesmans, 2000), and MgO's barriers on GaN are 2.3 eV for holes and 0.1 for electrons, against a measured 1.2 and 2.8 (Supardan and colleagues, 2019)."], "quench_ps": 15.0, "partly_crystallised": false, "density_g_cm3": 5.603, "optical_permittivity_zz": 3.607, "gap_ev": {"r2scan": 2.887, "hse06": 4.063, "dielectric_dependent_pbe0": 5.082, "dielectric_dependent_pbe0_with_vibrations": 4.992}, "cations": {"Ga": {"anions_around": 4.512, "median_bond_angstrom": 1.89}, "Ta": {"anions_around": 6.0, "median_bond_angstrom": 2.008}}, "largest_force_left_ev_angstrom": 0.049, "structure_from_learned_potential": {"lattice_angstrom": [[11.394, 0.0, 0.0], [0.0, 11.394, 0.0], [0.0, 0.0, 11.394]], "sites_fractional": [["O", 0.6763, 0.8362, 0.1567], ["Ga", 0.9217, 0.5818, 0.4491], ["O", 0.8121, 0.3747, 0.6691], ["O", 0.0617, 0.5414, 0.1478], ["Ga", 0.4976, 0.5875, 0.1227], ["O", 0.7368, 0.1632, 0.2626], ["Ga", 0.0828, 0.6932, 0.7935], ["O", 0.0151, 0.6971, 0.9321], ["O", 0.1578, 0.2431, 0.5124], ["Ga", 0.7645, 0.8101, 0.7913], ["O", 0.8587, 0.4435, 0.9847], ["O", 0.4997, 0.107, 0.8629], ["O", 0.6328, 0.2788, 0.0297], ["Ta", 0.7218, 0.018, 0.1858], ["O", 0.4108, 0.9474, 0.2335], ["O", 0.9282, 0.7465, 0.4594], ["O", 0.4325, 0.4587, 0.2029], ["O", 0.4574, 0.7368, 0.1938], ["Ga", 0.1114, 0.1689, 0.3066], ["Ga", 0.9048, 0.4964, 0.1366], ["O", 0.8387, 0.1996, 0.8666], ["O", 0.6239, 0.9869, 0.3282], ["O", 0.2891, 0.7256, 0.5952], ["O", 0.0104, 0.8108, 0.1499], ["O", 0.0042, 0.5514, 0.7306], ["Ga", 0.8807, 0.044, 0.9069], ["Ga", 0.7533, 0.5798, 0.9571], ["O", 0.9609, 0.1622, 0.377], ["Ga", 0.5351, 0.8486, 0.299], ["Ga", 0.0806, 0.6895, 0.0724], ["O", 0.5942, 0.4108, 0.4225], ["Ga", 0.3229, 0.7188, 0.9344], ["O", 0.0337, 0.4791, 0.4795], ["Ga", 0.183, 0.978, 0.9237], ["Ga", 0.5849, 0.8078, 0.0219], ["O", 0.0815, 0.8119, 0.685], ["O", 0.4325, 0.5942, 0.4334], ["Ga", 0.3909, 0.1065, 0.2454], ["O", 0.351, 0.3378, 0.4575], ["Ga", 0.2455, 0.8697, 0.685], ["O", 0.0934, 0.1525, 0.1423], ["O", 0.2633, 0.118, 0.3515], ["O", 0.4623, 0.1023, 0.4964], ["Ga", 0.7364, 0.0525, 0.6026], ["O", 0.6892, 0.4566, 0.8521], ["Ga", 0.6887, 0.3378, 0.5512], ["O", 0.658, 0.8803, 0.8896], ["Ga", 0.0042, 0.9624, 0.673], ["O", 0.799, 0.5969, 0.5619], ["Ga", 0.3247, 0.5911, 0.6768], ["Ga", 0.3226, 0.4298, 0.9414], ["O", 0.2293, 0.1365, 0.9136], ["O", 0.4435, 0.8373, 0.9511], ["O", 0.5995, 0.0384, 0.0789], ["O", 0.2509, 0.5001, 0.339], ["Ga", 0.8396, 0.5355, 0.7092], ["Ga", 0.1847, 0.1924, 0.7655], ["O", 0.2128, 0.3684, 0.8419], ["O", 0.4952, 0.2191, 0.2913], ["O", 0.3758, 0.1625, 0.0937], ["O", 0.8295, 0.3723, 0.2086], ["O", 0.8336, 0.6399, 0.0914], ["Ga", 0.5456, 0.4472, 0.782], ["Ta", 0.4378, 0.4477, 0.3648], ["O", 0.8057, 0.3741, 0.4343], ["O", 0.5706, 0.3196, 0.673], ["O", 0.8743, 0.959, 0.2589], ["Ga", 0.8984, 0.2462, 0.7171], ["O", 0.4783, 0.8388, 0.4559], ["O", 0.7015, 0.794, 0.6459], ["Ga", 0.5224, 0.1682, 0.0159], ["Ga", 0.4619, 0.2225, 0.7539], ["Ga", 0.1162, 0.4377, 0.7376], ["O", 0.1963, 0.9459, 0.0936], ["O", 0.4469, 0.3458, 0.8689], ["O", 0.6964, 0.1785, 0.5042], ["O", 0.2354, 0.6218, 0.8139], ["O", 0.4096, 0.9041, 0.7124], ["O", 0.0276, 0.9998, 0.9638], ["O", 0.6099, 0.6469, 0.0073], ["Ga", 0.7222, 0.4592, 0.3154], ["Ga", 0.4626, 0.9573, 0.5685], ["O", 0.8008, 0.943, 0.4962], ["Ga", 0.2215, 0.2045, 0.0579], ["Ga", 0.1804, 0.9335, 0.4218], ["O", 0.1313, 0.0341, 0.7457], ["O", 0.0864, 0.9904, 0.2997], ["O", 0.8756, 0.9306, 0.7872], ["Ta", 0.0178, 0.9697, 0.1382], ["O", 0.6793, 0.7519, 0.365], ["O", 0.8474, 0.0235, 0.0634], ["O", 0.6007, 0.0062, 0.6695], ["O", 0.3238, 0.1939, 0.6763], ["O", 0.6352, 0.5605, 0.2224], ["O", 0.4742, 0.568, 0.7148], ["O", 0.0523, 0.2854, 0.7241], ["O", 0.2772, 0.9659, 0.5466], ["Ga", 0.3003, 0.8362, 0.18], ["Ga", 0.1818, 0.4454, 0.2014], ["Ga", 0.7413, 0.689, 0.2175], ["Ga", 0.5876, 0.1389, 0.3903], ["O", 0.845, 0.5791, 0.3076], ["O", 0.3929, 0.5686, 0.9851], ["O", 0.2463, 0.8029, 0.343], ["O", 0.7994, 0.6549, 0.818], ["O", 0.042, 0.9626, 0.5131], ["O", 0.2415, 0.715, 0.0818], ["O", 0.2248, 0.4732, 0.6148], ["Ga", 0.8505, 0.2617, 0.3259], ["Ga", 0.9311, 0.0004, 0.4044], ["O", 0.1172, 0.3329, 0.3017], ["O", 0.2409, 0.3672, 0.0734], ["Ga", 0.3132, 0.1725, 0.5074], ["Ga", 0.5202, 0.9473, 0.8211], ["Ga", 0.3538, 0.7337, 0.4476], ["Ga", 0.7536, 0.3255, 0.9452], ["Ta", 0.7711, 0.7719, 0.5009], ["Ta", 0.1749, 0.3985, 0.4622], ["O", 0.234, 0.8431, 0.855], ["O", 0.8851, 0.1038, 0.6454]]}, "structure_after_r2scan": {"lattice_angstrom": [[11.431, 0.028, 0.054], [0.028, 11.149, 0.045], [0.054, 0.045, 11.505]], "sites_fractional": [["O", 0.6788, 0.8382, 0.1554], ["Ga", 0.921, 0.5809, 0.4468], ["O", 0.8126, 0.3752, 0.6704], ["O", 0.0612, 0.5393, 0.149], ["Ga", 0.4989, 0.5861, 0.1212], ["O", 0.7315, 0.1688, 0.2658], ["Ga", 0.0858, 0.6933, 0.7965], ["O", 0.0181, 0.6932, 0.9343], ["O", 0.1568, 0.2401, 0.5132], ["Ga", 0.762, 0.8112, 0.7872], ["O", 0.8608, 0.4383, 0.9819], ["O", 0.4986, 0.1081, 0.8625], ["O", 0.6328, 0.2767, 0.0307], ["Ta", 0.7201, 0.022, 0.1857], ["O", 0.4101, 0.9497, 0.2355], ["O", 0.9242, 0.7502, 0.4581], ["O", 0.4286, 0.4577, 0.2008], ["O", 0.4576, 0.738, 0.1923], ["Ga", 0.1091, 0.1674, 0.3057], ["Ga", 0.9073, 0.4918, 0.1292], ["O", 0.8388, 0.1969, 0.865], ["O", 0.6206, 0.9901, 0.3263], ["O", 0.2887, 0.7295, 0.596], ["O", 0.0073, 0.8077, 0.1501], ["O", 0.0063, 0.5524, 0.7309], ["Ga", 0.881, 0.0392, 0.9077], ["Ga", 0.7537, 0.5797, 0.9564], ["O", 0.9597, 0.1594, 0.3777], ["Ga", 0.533, 0.8488, 0.3013], ["Ga", 0.0833, 0.6883, 0.0725], ["O", 0.5971, 0.4087, 0.4209], ["Ga", 0.3256, 0.7181, 0.9351], ["O", 0.0365, 0.4821, 0.4806], ["Ga", 0.184, 0.9728, 0.9313], ["Ga", 0.5861, 0.8142, 0.0225], ["O", 0.0831, 0.8115, 0.6861], ["O", 0.4339, 0.588, 0.4336], ["Ga", 0.3899, 0.1115, 0.2478], ["O", 0.3494, 0.3345, 0.4562], ["Ga", 0.2426, 0.8793, 0.6863], ["O", 0.0906, 0.1536, 0.1424], ["O", 0.2598, 0.1126, 0.3507], ["O", 0.4627, 0.1033, 0.4948], ["Ga", 0.7367, 0.0529, 0.6004], ["O", 0.6868, 0.4561, 0.8565], ["Ga", 0.6911, 0.342, 0.5521], ["O", 0.6581, 0.8834, 0.8868], ["Ga", 0.0049, 0.9639, 0.6713], ["O", 0.7991, 0.5958, 0.5621], ["Ga", 0.3255, 0.5923, 0.6771], ["Ga", 0.3205, 0.4316, 0.9375], ["O", 0.2281, 0.133, 0.9169], ["O", 0.4445, 0.8409, 0.9503], ["O", 0.5975, 0.0363, 0.0789], ["O", 0.2527, 0.5018, 0.3388], ["Ga", 0.8446, 0.5369, 0.708], ["Ga", 0.1877, 0.1926, 0.7696], ["O", 0.2138, 0.3637, 0.8396], ["O", 0.4908, 0.2288, 0.2949], ["O", 0.3751, 0.1656, 0.0958], ["O", 0.8314, 0.3731, 0.2108], ["O", 0.8322, 0.6368, 0.0899], ["Ga", 0.5467, 0.4518, 0.7838], ["Ta", 0.4405, 0.4396, 0.3612], ["O", 0.8096, 0.3788, 0.4358], ["O", 0.5722, 0.3244, 0.6728], ["O", 0.8709, 0.9607, 0.2581], ["Ga", 0.9, 0.245, 0.7176], ["O", 0.4768, 0.8373, 0.4576], ["O", 0.6992, 0.7943, 0.6438], ["Ga", 0.5196, 0.1679, 0.0137], ["Ga", 0.4627, 0.2246, 0.751], ["Ga", 0.1189, 0.4368, 0.7357], ["O", 0.1958, 0.9445, 0.0973], ["O", 0.4462, 0.3469, 0.8671], ["O", 0.6963, 0.1809, 0.5036], ["O", 0.2368, 0.6149, 0.8156], ["O", 0.407, 0.9075, 0.7117], ["O", 0.027, 0.9944, 0.9656], ["O", 0.6108, 0.6496, 0.0071], ["Ga", 0.7235, 0.4613, 0.3151], ["Ga", 0.4669, 0.9566, 0.5696], ["O", 0.7981, 0.9435, 0.4929], ["Ga", 0.2203, 0.2043, 0.0584], ["Ga", 0.1832, 0.9366, 0.4195], ["O", 0.1345, 0.0322, 0.7432], ["O", 0.0821, 0.9853, 0.299], ["O", 0.8787, 0.9268, 0.788], ["Ta", 0.0137, 0.9697, 0.1391], ["O", 0.6751, 0.7532, 0.3637], ["O", 0.8469, 0.0281, 0.0644], ["O", 0.6007, 0.0077, 0.6691], ["O", 0.3251, 0.1927, 0.6779], ["O", 0.634, 0.5604, 0.2212], ["O", 0.4749, 0.5752, 0.7166], ["O", 0.0527, 0.2833, 0.725], ["O", 0.276, 0.976, 0.5451], ["Ga", 0.3024, 0.8346, 0.1826], ["Ga", 0.1863, 0.4476, 0.2021], ["Ga", 0.7417, 0.69, 0.2162], ["Ga", 0.587, 0.1447, 0.3904], ["O", 0.8416, 0.5846, 0.3097], ["O", 0.3965, 0.5685, 0.9832], ["O", 0.249, 0.8018, 0.3449], ["O", 0.8015, 0.6547, 0.817], ["O", 0.0438, 0.961, 0.5124], ["O", 0.2434, 0.7127, 0.0828], ["O", 0.2271, 0.4729, 0.6141], ["Ga", 0.8499, 0.2615, 0.3294], ["Ga", 0.9324, 0.9926, 0.4036], ["O", 0.1211, 0.3327, 0.3027], ["O", 0.2374, 0.3704, 0.0697], ["Ga", 0.3073, 0.1606, 0.5127], ["Ga", 0.5172, 0.9465, 0.8204], ["Ga", 0.3536, 0.7289, 0.4495], ["Ga", 0.7528, 0.3221, 0.944], ["Ta", 0.7662, 0.769, 0.4986], ["Ta", 0.1774, 0.3985, 0.4623], ["O", 0.2344, 0.8398, 0.8561], ["O", 0.8854, 0.1021, 0.6435]]}, "run_times": ["r²SCAN and HSE06 on the channel's crystal in our DFT code (4 atoms): 11 s on 16 vCPUs (Intel Xeon).", "melt, quench and vibrations of the glass with PET-MAD, 6 runs (120 atoms): 2,611 to 5,065 s each on 4 vCPUs (AMD EPYC).", "r²SCAN relaxation of the glass in our DFT code, 6 runs (120 atoms): 136 to 478 s each on 16 vCPUs (AMD EPYC, Intel Xeon).", "levels of the glass in our DFT code, once with HSE06 and twice with dielectric-dependent PBE0, 6 runs (120 atoms): 366 to 683 s each on 16 vCPUs (AMD EPYC).", "melt and quench of the insulator on the channel with PET-MAD, 10 runs (302 atoms): 941 to 3,780 s each on 16 vCPUs (AMD EPYC, Intel Xeon).", "r²SCAN relaxation of the stack in our DFT code, 10 runs (392 atoms): 426 to 1,623 s each on 16 vCPUs (AMD EPYC, Intel Xeon)."]}